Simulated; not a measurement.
{"formula": "Sc2Te5O13", "space_group": "P-1", "property": "infrared spectrum", "method": {"name": "r²SCAN+rVV10, from the harmonic vibrations at Γ and the Born charges, with the response to a field in r²SCAN", "program": "dft", "known_error": "In our tests of r²SCAN on 200 measured infrared and Raman lines of 41 crystals, half of the frequencies were within 1.6% and nine in ten within 7%, soft ones worst, but no intensity was compared with a measurement."}, "notes": ["By symmetry, the optical modes are 60Ag, seen in Raman spectra alone; and 57Au, seen in infrared spectra alone.", "Only a few kinds of bond are examined in naming a mode's motion, so it may also stretch others.", "The lines are at their harmonic, transverse frequencies. Stability away from Γ wasn't calculated. Intensities are areas, averaged over directions and for a mole of the formula as it's written. A relative one has the largest as 100, and is null where symmetry forbids the line. Only the main shares of the kinetic energy are given.", "The values leave out spin–orbit coupling.", "The remaining notes are on the crystal's structure and ground state.", "The gap in r²SCAN+rVV10 is typically 20 to 30% too narrow, by our tests."], "structure": {"cell": {"a": 6.598, "b": 8.531, "c": 10.371, "alpha": 86.46, "beta": 86.27, "gamma": 74.06}, "sites": [["Sc", "2i", 0.0105, 0.2548, 0.2463], ["Sc", "2i", 0.4478, 0.9563, 0.8093], ["Te", "2i", 0.1432, 0.86, 0.0991], ["Te", "2i", 0.1648, 0.2983, 0.6374], ["Te", "2i", 0.2657, 0.8984, 0.478], ["Te", "2i", 0.2888, 0.3813, 0.9745], ["Te", "2i", 0.4545, 0.4114, 0.2992], ["O", "2i", 0.0256, 0.8543, 0.5666], ["O", "2i", 0.0471, 0.3286, 0.0509], ["O", "2i", 0.0673, 0.7721, 0.2827], ["O", "2i", 0.0785, 0.5126, 0.6962], ["O", "2i", 0.1422, 0.0022, 0.9111], ["O", "2i", 0.2301, 0.0171, 0.1844], ["O", "2i", 0.3051, 0.7309, 0.7784], ["O", "2i", 0.3192, 0.2444, 0.2915], ["O", "2i", 0.3367, 0.0072, 0.6148], ["O", "2i", 0.3543, 0.2178, 0.7703], ["O", "2i", 0.3504, 0.4932, 0.1171], ["O", "2i", 0.449, 0.6854, 0.5193], ["O", "2i", 0.4794, 0.1763, 0.0152]], "relaxed_in": "r²SCAN+rVV10", "starting_structure": "a calculated one from the Materials Project"}, "values": {"infrared_active_lines": 57, "strongest_line_cm-1": 604, "its_intensity_km_per_mol": 2170, "total_intensity_km_per_mol": 19861, "highest_polar_longitudinal_frequency_cm-1": 838, "lines": [{"frequency_cm-1": 59, "symmetry": "Ag", "relative_intensity": null, "raman_active": true, "kinetic_energy": "Te 69%, O 19%"}, {"frequency_cm-1": 61, "symmetry": "Au", "relative_intensity": 0, "raman_active": false, "kinetic_energy": "Te 70%, O 28%"}, {"frequency_cm-1": 64, "symmetry": "Ag", "relative_intensity": null, "raman_active": true, "kinetic_energy": "Te 60%, O 37%"}, {"frequency_cm-1": 70, "symmetry": "Ag", "relative_intensity": null, "raman_active": true, "kinetic_energy": "Te 78%, O 16%"}, {"frequency_cm-1": 72, "symmetry": "Ag", "relative_intensity": null, "raman_active": true, "kinetic_energy": "Te 79%, O 16%"}, {"frequency_cm-1": 73, "symmetry": "Au", "relative_intensity": 2, "raman_active": false, "kinetic_energy": "Te 80%, O 18%"}, {"frequency_cm-1": 84, "symmetry": "Au", "relative_intensity": 2, "raman_active": false, "kinetic_energy": "Te 62%, O 28%"}, {"frequency_cm-1": 88, "symmetry": "Ag", "relative_intensity": null, "raman_active": true, "kinetic_energy": "Te 61%, O 31%"}, {"frequency_cm-1": 92, "symmetry": "Au", "relative_intensity": 4, "raman_active": false, "kinetic_energy": "Te 67%, O 29%"}, {"frequency_cm-1": 98, "symmetry": "Ag", "relative_intensity": null, "raman_active": true, "kinetic_energy": "Te 70%, O 20%"}, {"frequency_cm-1": 101, "symmetry": "Au", "relative_intensity": 1, "raman_active": false, "kinetic_energy": "Te 72%, O 19%"}, {"frequency_cm-1": 110, "symmetry": "Ag", "relative_intensity": null, "raman_active": true, "kinetic_energy": "Te 60%, Sc 22%, O 18%"}, {"frequency_cm-1": 112, "symmetry": "Au", "relative_intensity": 2, "raman_active": false, "kinetic_energy": "Te 74%, O 19%"}, {"frequency_cm-1": 117, "symmetry": "Ag", "relative_intensity": null, "raman_active": true, "kinetic_energy": "Te 64%, O 30%"}, {"frequency_cm-1": 118, "symmetry": "Au", "relative_intensity": 3, "raman_active": false, "kinetic_energy": "Te 69%, O 20%"}, {"frequency_cm-1": 124, "symmetry": "Ag", "relative_intensity": null, "raman_active": true, "kinetic_energy": "Te 72%, O 23%"}, {"frequency_cm-1": 129, "symmetry": "Au", "relative_intensity": 0, "raman_active": false, "kinetic_energy": "Te 61%, O 35%"}, {"frequency_cm-1": 134, "symmetry": "Ag", "relative_intensity": null, "raman_active": true, "kinetic_energy": "Te 47%, O 45%"}, {"frequency_cm-1": 136, "symmetry": "Au", "relative_intensity": 1, "raman_active": false, "kinetic_energy": "Te 57%, O 41%"}, {"frequency_cm-1": 139, "symmetry": "Ag", "relative_intensity": null, "raman_active": true, "kinetic_energy": "Te 74%, O 21%"}, {"frequency_cm-1": 145, "symmetry": "Au", "relative_intensity": 4, "raman_active": false, "kinetic_energy": "Te 65%, O 32%"}, {"frequency_cm-1": 153, "symmetry": "Ag", "relative_intensity": null, "raman_active": true, "kinetic_energy": "Te 72%, O 27%"}, {"frequency_cm-1": 157, "symmetry": "Ag", "relative_intensity": null, "raman_active": true, "kinetic_energy": "O 51%, Te 45%"}, {"frequency_cm-1": 157, "symmetry": "Au", "relative_intensity": 3, "raman_active": false, "kinetic_energy": "O 46%, Te 46%"}, {"frequency_cm-1": 162, "symmetry": "Ag", "relative_intensity": null, "raman_active": true, "kinetic_energy": "Te 66%, O 29%"}, {"frequency_cm-1": 163, "symmetry": "Au", "relative_intensity": 6, "raman_active": false, "kinetic_energy": "O 66%, Te 26%"}, {"frequency_cm-1": 172, "symmetry": "Ag", "relative_intensity": null, "raman_active": true, "kinetic_energy": "Te 44%, O 36%, Sc 21%"}, {"frequency_cm-1": 175, "symmetry": "Au", "relative_intensity": 7, "raman_active": false, "kinetic_energy": "O 55%, Te 41%"}, {"frequency_cm-1": 176, "symmetry": "Ag", "relative_intensity": null, "raman_active": true, "kinetic_energy": "Te 52%, O 41%"}, {"frequency_cm-1": 178, "symmetry": "Au", "relative_intensity": 1, "raman_active": false, "kinetic_energy": "O 47%, Te 45%"}, {"frequency_cm-1": 183, "symmetry": "Au", "relative_intensity": 7, "raman_active": false, "kinetic_energy": "Te 47%, O 47%"}, {"frequency_cm-1": 186, "symmetry": "Ag", "relative_intensity": null, "raman_active": true, "kinetic_energy": "O 52%, Te 42%"}, {"frequency_cm-1": 192, "symmetry": "Au", "relative_intensity": 7, "raman_active": false, "kinetic_energy": "O 59%, Te 36%"}, {"frequency_cm-1": 193, "symmetry": "Ag", "relative_intensity": null, "raman_active": true, "kinetic_energy": "O 48%, Te 37%, Sc 16%"}, {"frequency_cm-1": 197, "symmetry": "Au", "relative_intensity": 7, "raman_active": false, "kinetic_energy": "O 75%, Te 16%"}, {"frequency_cm-1": 209, "symmetry": "Ag", "relative_intensity": null, "raman_active": true, "kinetic_energy": "O 57%, Te 31%"}, {"frequency_cm-1": 216, "symmetry": "Ag", "relative_intensity": null, "raman_active": true, "kinetic_energy": "O 70%, Te 21%"}, {"frequency_cm-1": 216, "symmetry": "Au", "relative_intensity": 3, "raman_active": false, "kinetic_energy": "Sc 45%, O 38%, Te 17%"}, {"frequency_cm-1": 218, "symmetry": "Au", "relative_intensity": 11, "raman_active": false, "kinetic_energy": "O 75%"}, {"frequency_cm-1": 221, "symmetry": "Ag", "relative_intensity": null, "raman_active": true, "kinetic_energy": "O 62%, Te 21%, Sc 17%"}, {"frequency_cm-1": 226, "symmetry": "Ag", "relative_intensity": null, "raman_active": true, "kinetic_energy": "O 71%, Te 16%"}, {"frequency_cm-1": 233, "symmetry": "Au", "relative_intensity": 15, "raman_active": false, "kinetic_energy": "O 53%, Te 25%, Sc 22%"}, {"frequency_cm-1": 242, "symmetry": "Ag", "relative_intensity": null, "raman_active": true, "kinetic_energy": "O 47%, Sc 42%"}, {"frequency_cm-1": 244, "symmetry": "Au", "relative_intensity": 7, "raman_active": false, "kinetic_energy": "O 60%, Sc 29%"}, {"frequency_cm-1": 246, "symmetry": "Ag", "relative_intensity": null, "raman_active": true, "kinetic_energy": "O 71%, Sc 17%"}, {"frequency_cm-1": 247, "symmetry": "Au", "relative_intensity": 15, "raman_active": false, "kinetic_energy": "O 57%, Sc 24%, Te 18%"}, {"frequency_cm-1": 255, "symmetry": "Au", "relative_intensity": 32, "raman_active": false, "kinetic_energy": "O 74%, Sc 17%"}, {"frequency_cm-1": 256, "symmetry": "Ag", "relative_intensity": null, "raman_active": true, "kinetic_energy": "O 47%, Sc 33%, Te 20%"}, {"frequency_cm-1": 262, "symmetry": "Au", "relative_intensity": 7, "raman_active": false, "kinetic_energy": "O 46%, Sc 32%, Te 22%"}, {"frequency_cm-1": 265, "symmetry": "Ag", "relative_intensity": null, "raman_active": true, "kinetic_energy": "O 87%"}, {"frequency_cm-1": 268, "symmetry": "Ag", "relative_intensity": null, "raman_active": true, "kinetic_energy": "O 44%, Sc 34%, Te 22%"}, {"frequency_cm-1": 269, "symmetry": "Au", "relative_intensity": 71, "raman_active": false, "kinetic_energy": "O 73%"}, {"frequency_cm-1": 274, "symmetry": "Au", "relative_intensity": 9, "raman_active": false, "kinetic_energy": "O 62%, Sc 26%"}, {"frequency_cm-1": 284, "symmetry": "Ag", "relative_intensity": null, "raman_active": true, "kinetic_energy": "O 65%, Te 19%, Sc 16%"}, {"frequency_cm-1": 286, "symmetry": "Au", "relative_intensity": 3, "raman_active": false, "kinetic_energy": "O 73%, Sc 16%"}, {"frequency_cm-1": 290, "symmetry": "Ag", "relative_intensity": null, "raman_active": true, "kinetic_energy": "O 72%, Sc 23%"}, {"frequency_cm-1": 292, "symmetry": "Au", "relative_intensity": 24, "raman_active": false, "kinetic_energy": "O 76%, Sc 15%"}, {"frequency_cm-1": 295, "symmetry": "Ag", "relative_intensity": null, "raman_active": true, "kinetic_energy": "O 67%, Sc 22%"}, {"frequency_cm-1": 299, "symmetry": "Ag", "relative_intensity": null, "raman_active": true, "kinetic_energy": "O 69%, Sc 20%"}, {"frequency_cm-1": 304, "symmetry": "Au", "relative_intensity": 11, "raman_active": false, "kinetic_energy": "O 62%, Sc 27%"}, {"frequency_cm-1": 311, "symmetry": "Au", "relative_intensity": 16, "raman_active": false, "kinetic_energy": "O 82%"}, {"frequency_cm-1": 313, "symmetry": "Ag", "relative_intensity": null, "raman_active": true, "kinetic_energy": "O 68%, Sc 21%"}, {"frequency_cm-1": 315, "symmetry": "Au", "relative_intensity": 19, "raman_active": false, "kinetic_energy": "O 55%, Sc 35%"}, {"frequency_cm-1": 324, "symmetry": "Au", "relative_intensity": 8, "raman_active": false, "kinetic_energy": "O 78%, Sc 16%"}, {"frequency_cm-1": 327, "symmetry": "Ag", "relative_intensity": null, "raman_active": true, "kinetic_energy": "O 84%"}, {"frequency_cm-1": 334, "symmetry": "Au", "relative_intensity": 32, "raman_active": false, "kinetic_energy": "O 54%, Sc 37%"}, {"frequency_cm-1": 335, "symmetry": "Ag", "relative_intensity": null, "raman_active": true, "kinetic_energy": "O 83%"}, {"frequency_cm-1": 341, "symmetry": "Ag", "relative_intensity": null, "raman_active": true, "kinetic_energy": "O 60%, Sc 24%, Te 16%"}, {"frequency_cm-1": 350, "symmetry": "Ag", "relative_intensity": null, "raman_active": true, "kinetic_energy": "O 80%"}, {"frequency_cm-1": 355, "symmetry": "Au", "relative_intensity": 12, "raman_active": false, "kinetic_energy": "O 68%, Sc 22%"}, {"frequency_cm-1": 357, "symmetry": "Ag", "relative_intensity": null, "raman_active": true, "kinetic_energy": "O 58%, Sc 34%"}, {"frequency_cm-1": 359, "symmetry": "Au", "relative_intensity": 26, "raman_active": false, "kinetic_energy": "O 79%"}, {"frequency_cm-1": 362, "symmetry": "Ag", "relative_intensity": null, "raman_active": true, "kinetic_energy": "O 77%"}, {"frequency_cm-1": 366, "symmetry": "Au", "relative_intensity": 13, "raman_active": false, "kinetic_energy": "O 81%"}, {"frequency_cm-1": 371, "symmetry": "Ag", "relative_intensity": null, "raman_active": true, "kinetic_energy": "O 90%"}, {"frequency_cm-1": 375, "symmetry": "Au", "relative_intensity": 0, "raman_active": false, "kinetic_energy": "O 95%"}, {"frequency_cm-1": 386, "symmetry": "Au", "relative_intensity": 8, "raman_active": false, "kinetic_energy": "O 78%, Sc 17%"}, {"frequency_cm-1": 392, "symmetry": "Ag", "relative_intensity": null, "raman_active": true, "kinetic_energy": "O 84%"}, {"frequency_cm-1": 394, "symmetry": "Ag", "relative_intensity": null, "raman_active": true, "kinetic_energy": "O 83%"}, {"frequency_cm-1": 404, "symmetry": "Au", "relative_intensity": 14, "raman_active": false, "kinetic_energy": "O 90%"}, {"frequency_cm-1": 414, "symmetry": "Ag", "relative_intensity": null, "raman_active": true, "kinetic_energy": "O 88%"}, {"frequency_cm-1": 417, "symmetry": "Au", "relative_intensity": 23, "raman_active": false, "kinetic_energy": "O 90%"}, {"frequency_cm-1": 426, "symmetry": "Ag", "relative_intensity": null, "raman_active": true, "kinetic_energy": "O 81%"}, {"frequency_cm-1": 432, "symmetry": "Au", "relative_intensity": 16, "raman_active": false, "kinetic_energy": "O 92%"}, {"frequency_cm-1": 439, "symmetry": "Ag", "relative_intensity": null, "raman_active": true, "kinetic_energy": "O 94%"}, {"frequency_cm-1": 445, "symmetry": "Ag", "relative_intensity": null, "raman_active": true, "kinetic_energy": "O 90%"}, {"frequency_cm-1": 448, "symmetry": "Au", "relative_intensity": 9, "raman_active": false, "kinetic_energy": "O 90%"}, {"frequency_cm-1": 457, "symmetry": "Au", "relative_intensity": 14, "raman_active": false, "kinetic_energy": "O 96%"}, {"frequency_cm-1": 459, "symmetry": "Ag", "relative_intensity": null, "raman_active": true, "kinetic_energy": "O 96%"}, {"frequency_cm-1": 487, "symmetry": "Ag", "relative_intensity": null, "raman_active": true, "kinetic_energy": "O 89%"}, {"frequency_cm-1": 488, "symmetry": "Au", "relative_intensity": 5, "raman_active": false, "kinetic_energy": "O 90%"}, {"frequency_cm-1": 533, "symmetry": "Au", "relative_intensity": 48, "raman_active": false, "kinetic_energy": "O 91%", "motion": "stretches Te–O"}, {"frequency_cm-1": 562, "symmetry": "Ag", "relative_intensity": null, "raman_active": true, "kinetic_energy": "O 91%", "motion": "stretches Te–O"}, {"frequency_cm-1": 587, "symmetry": "Au", "relative_intensity": 73, "raman_active": false, "kinetic_energy": "O 91%", "motion": "stretches Te–O"}, {"frequency_cm-1": 604, "symmetry": "Au", "relative_intensity": 100, "raman_active": false, "kinetic_energy": "O 91%", "motion": "stretches Te–O"}, {"frequency_cm-1": 611, "symmetry": "Ag", "relative_intensity": null, "raman_active": true, "kinetic_energy": "O 91%", "motion": "stretches Te–O"}, {"frequency_cm-1": 620, "symmetry": "Au", "relative_intensity": 12, "raman_active": false, "kinetic_energy": "O 94%", "motion": "stretches Te–O"}, {"frequency_cm-1": 638, "symmetry": "Au", "relative_intensity": 8, "raman_active": false, "kinetic_energy": "O 91%", "motion": "stretches Te–O"}, {"frequency_cm-1": 639, "symmetry": "Ag", "relative_intensity": null, "raman_active": true, "kinetic_energy": "O 91%", "motion": "stretches Te–O"}, {"frequency_cm-1": 642, "symmetry": "Ag", "relative_intensity": null, "raman_active": true, "kinetic_energy": "O 94%", "motion": "stretches Te–O"}, {"frequency_cm-1": 650, "symmetry": "Ag", "relative_intensity": null, "raman_active": true, "kinetic_energy": "O 92%", "motion": "stretches Te–O"}, {"frequency_cm-1": 652, "symmetry": "Au", "relative_intensity": 76, "raman_active": false, "kinetic_energy": "O 93%", "motion": "stretches Te–O"}, {"frequency_cm-1": 662, "symmetry": "Ag", "relative_intensity": null, "raman_active": true, "kinetic_energy": "O 94%", "motion": "stretches Te–O"}, {"frequency_cm-1": 684, "symmetry": "Au", "relative_intensity": 31, "raman_active": false, "kinetic_energy": "O 93%", "motion": "stretches Te–O"}, {"frequency_cm-1": 684, "symmetry": "Ag", "relative_intensity": null, "raman_active": true, "kinetic_energy": "O 93%", "motion": "stretches Te–O"}, {"frequency_cm-1": 686, "symmetry": "Au", "relative_intensity": 7, "raman_active": false, "kinetic_energy": "O 92%", "motion": "stretches Te–O"}, {"frequency_cm-1": 712, "symmetry": "Ag", "relative_intensity": null, "raman_active": true, "kinetic_energy": "O 92%", "motion": "stretches Te–O"}, {"frequency_cm-1": 719, "symmetry": "Au", "relative_intensity": 13, "raman_active": false, "kinetic_energy": "O 93%", "motion": "stretches Te–O"}, {"frequency_cm-1": 727, "symmetry": "Ag", "relative_intensity": null, "raman_active": true, "kinetic_energy": "O 93%", "motion": "stretches Te–O"}, {"frequency_cm-1": 732, "symmetry": "Ag", "relative_intensity": null, "raman_active": true, "kinetic_energy": "O 94%", "motion": "stretches Te–O"}, {"frequency_cm-1": 739, "symmetry": "Au", "relative_intensity": 40, "raman_active": false, "kinetic_energy": "O 93%", "motion": "stretches Te–O"}, {"frequency_cm-1": 744, "symmetry": "Ag", "relative_intensity": null, "raman_active": true, "kinetic_energy": "O 95%", "motion": "stretches Te–O"}, {"frequency_cm-1": 768, "symmetry": "Au", "relative_intensity": 1, "raman_active": false, "kinetic_energy": "O 93%", "motion": "stretches Te–O"}, {"frequency_cm-1": 773, "symmetry": "Ag", "relative_intensity": null, "raman_active": true, "kinetic_energy": "O 94%", "motion": "stretches Te–O"}, {"frequency_cm-1": 776, "symmetry": "Au", "relative_intensity": 6, "raman_active": false, "kinetic_energy": "O 94%", "motion": "stretches Te–O"}, {"frequency_cm-1": 808, "symmetry": "Ag", "relative_intensity": null, "raman_active": true, "kinetic_energy": "O 95%", "motion": "stretches Te–O"}, {"frequency_cm-1": 814, "symmetry": "Au", "relative_intensity": 16, "raman_active": false, "kinetic_energy": "O 94%", "motion": "stretches Te–O"}]}, "ground_state": {"method": "r²SCAN+rVV10", "program": "dft", "energy_above_hull_meV_per_atom": 0, "magnetic_order": "none"}, "notes_on_the_results": {"notes": ["The Born charges, as means over directions and each element's atoms, are 4.22 for Sc, 4.24 for Te and −2.28 for O. A line's dipole needn't follow from the mean Born charges, since their principal values run from 2.38 to 6.75 for Te and from −4.77 to −1.03 for O."]}, "run_times": {"this_property": ["r²SCAN+rVV10 finite-difference Γ-point phonons with their ground state (40 atoms, 18 k-points): 38 min on 16 vCPUs (Intel Xeon).", "r²SCAN DFPT permittivity and Born charges with their ground state (40 atoms, 18 k-points, further k-points of its own for the field's response): 37 s on 16 vCPUs (AMD EPYC).", "Together these used 10 vCPU-hours."]}}